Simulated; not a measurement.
{"material": "amorphous La₀.₆Sc₀.₄O₁.₅ on AlGaAs₂", "family": "amorphous insulators on silicon, germanium and other cubic channels", "design": {"channel": "AlGaAs2", "host": "La", "guest": "Sc", "share": 0.4, "nitrogen": 0}, "what": "one periodic stack of amorphous La₀.₆Sc₀.₄O₁.₅ and AlGaAs₂(001), with two interfaces", "formula": "Al24Ga24La30Sc20As40O87", "method": "A stack is periodic, with two abrupt interfaces on AlGaAs₂(001), and has no native oxide, interlayer, hydrogen or fixed charge. Both of the channel's faces end in Al and Ga. The insulator has just enough extra anions to take the electrons of the faces' cut bonds. The channel is an unstrained, ordered cell of eight atoms, and not a random alloy. The insulator was melted and quenched between the faces by the learned potential PET-MAD, with every mass set to 25 u, under restraints that keep the channel whole, its back bonds free of anions, the anions apart and the film unpolarised. Then r²SCAN relaxed it for up to about eight steps at one k-point, with the channel's inner planes held, and lined up the two sides by the potentials at their atoms. The insulator's edges are medians over 6 cells of the glass alone, which PET-MAD quenched and r²SCAN relaxed. They are from PBE0 with 1/ε∞ of exact exchange, in one snapshot of PET-MAD's zero-point and 300 K vibrations. The channel's edges are HSE06's at r²SCAN's lattice, with the valence edge raised as spin–orbit coupling raises r²SCAN's. The code is our DFT code, but for the channel's lattice and spin–orbit shift and the glass's ε∞, which are VASP's.", "check_against_measurements": {"summary": "This method failed its check, against internal photoemission from one group on 12 channels and photoemission from seven groups on silicon. Between channels, a change in the insulator's conduction edge over the channel's valence edge was 0.68 eV off (root mean square), where 0.5 was allowed and predicting no change gives 0.70. A change of insulator was 0.69 eV off for electrons, against 0.64, and 0.87 for holes, against 0.92. Without silica, both were about twice as far off as predicting no change. Against internal photoemission, the conduction edges of insulators other than silica lay 0.5 eV too low on silicon, on average, and 0.5 eV too high on germanium. Barriers for holes were 0.7 eV too high on average, and Al₂O₃'s and HfO₂'s on silicon 0.9 to 2.3 eV too high. Nine of the alloy channels weren't compared, SiGe among them. The channel's gap, which the barrier for electrons subtracts, is unchecked, as are the density, the permittivity and the bonds.", "properties": {}}, "caveats": ["The potential feels no long-range field, and it sets where the ions near the interface end up, and so the interface's dipole. Melting eight pairs again in r²SCAN moved their mean barriers by up to 0.7 eV, and the standard errors leave that out.", "A stack has a gap if r²SCAN gives it over 0.3 eV at its one k-point. The others are averaged in, and the mean is unsound if they are the majority.", "By our own rule, a cell is partly crystallised if its cations' strongest Bragg peak is over half a perfect crystal's. Glassy ones have 0.15 to 0.4 of it, and some lie between.", "The hybrid's gaps of these glasses can miss those of real films by about 2 eV either way. Silica's is 9.9 eV against a measured 8.9 (Afanas'ev and Stesmans, 2000)."], "this_stack": {"electron_barrier_ev": 1.457, "hole_barrier_ev": 2.18, "r2scan_gap_at_one_k_point_ev": 1.863}, "mean_of_all_stacks": {"electron_barrier_ev": 1.261, "hole_barrier_ev": 2.376, "percent_with_a_gap": 100.0}, "partly_crystallised": false, "strongest_bragg_peak_of_the_cations": 0.329, "mean_atom_of_the_channel_faces": {"bonds_to_insulator_anions": 2.062, "bonds_to_insulator_cations": 0.062, "bonds_along_the_face": 0.0, "share_with_under_four_bonds": 0.062}, "largest_force_left_ev_angstrom": 0.172, "quench_ps": 13.8, "structure_from_learned_potential": {"lattice_angstrom": [[11.347, 0.0, 0.0], [0.0, 11.347, 0.0], [0.0, 0.0, 32.707]], "sites_fractional": [["Al", 0.0272, 0.0077, 0.4388], ["Ga", 0.2399, 0.2076, 0.429], ["Al", 0.0367, 0.5353, 0.429], ["Ga", 0.2284, 0.7289, 0.4127], ["Al", 0.5767, 0.0045, 0.4674], ["Ga", 0.7389, 0.242, 0.4366], ["Al", 0.5166, 0.5291, 0.4399], ["Ga", 0.7501, 0.7358, 0.4297], ["As", 0.1342, 0.3742, 0.3915], ["As", 0.3922, 0.1063, 0.3929], ["As", 0.122, 0.8873, 0.3855], ["As", 0.3893, 0.6223, 0.3876], ["As", 0.617, 0.3776, 0.3945], ["As", 0.8796, 0.123, 0.396], ["As", 0.624, 0.8855, 0.3992], ["As", 0.8793, 0.6191, 0.3881], ["Al", 0.9994, 0.2504, 0.3491], ["Ga", 0.2607, 0.0104, 0.3456], ["Al", 0.9985, 0.752, 0.3451], ["Ga", 0.2525, 0.4955, 0.3456], ["Al", 0.4946, 0.2475, 0.3492], ["Ga", 0.7515, 0.0032, 0.3503], ["Al", 0.5083, 0.7612, 0.3479], ["Ga", 0.7435, 0.4922, 0.3471], ["As", 0.1246, 0.125, 0.3036], ["As", 0.3754, 0.375, 0.3036], ["As", 0.1246, 0.625, 0.3036], ["As", 0.3754, 0.875, 0.3036], ["As", 0.6246, 0.125, 0.3036], ["As", 0.8754, 0.375, 0.3036], ["As", 0.6246, 0.625, 0.3036], ["As", 0.8754, 0.875, 0.3036], ["Al", 0.0, 0.0, 0.2602], ["Ga", 0.25, 0.25, 0.2602], ["Al", 0.0, 0.5, 0.2602], ["Ga", 0.25, 0.75, 0.2602], ["Al", 0.5, 0.0, 0.2602], ["Ga", 0.75, 0.25, 0.2602], ["Al", 0.5, 0.5, 0.2602], ["Ga", 0.75, 0.75, 0.2602], ["As", 0.1246, 0.375, 0.2168], ["As", 0.3754, 0.125, 0.2168], ["As", 0.1246, 0.875, 0.2168], ["As", 0.3754, 0.625, 0.2168], ["As", 0.6246, 0.375, 0.2168], ["As", 0.8754, 0.125, 0.2168], ["As", 0.6246, 0.875, 0.2168], ["As", 0.8754, 0.625, 0.2168], ["Al", 0.0, 0.25, 0.1735], ["Ga", 0.25, 0.0, 0.1735], ["Al", 0.0, 0.75, 0.1735], ["Ga", 0.25, 0.5, 0.1735], ["Al", 0.5, 0.25, 0.1735], ["Ga", 0.75, 0.0, 0.1735], ["Al", 0.5, 0.75, 0.1735], ["Ga", 0.75, 0.5, 0.1735], ["As", 0.1246, 0.125, 0.1301], ["As", 0.3754, 0.375, 0.1301], ["As", 0.1246, 0.625, 0.1301], ["As", 0.3754, 0.875, 0.1301], ["As", 0.6246, 0.125, 0.1301], ["As", 0.8754, 0.375, 0.1301], ["As", 0.6246, 0.625, 0.1301], ["As", 0.8754, 0.875, 0.1301], ["Al", 0.0031, 0.9997, 0.087], ["Ga", 0.2606, 0.2429, 0.0861], ["Al", 0.0061, 0.4957, 0.0873], ["Ga", 0.2514, 0.7476, 0.0852], ["Al", 0.4986, 0.004, 0.0858], ["Ga", 0.7516, 0.2507, 0.0851], ["Al", 0.5016, 0.4966, 0.084], ["Ga", 0.7471, 0.7526, 0.0892], ["As", 0.1381, 0.3726, 0.0425], ["As", 0.3925, 0.1352, 0.0388], ["As", 0.1227, 0.8739, 0.0424], ["As", 0.3778, 0.6282, 0.0376], ["As", 0.6211, 0.3656, 0.0388], ["As", 0.8992, 0.1343, 0.0404], ["As", 0.6247, 0.8752, 0.0442], ["As", 0.8841, 0.6342, 0.0496], ["Al", 0.0673, 0.2367, 0.991], ["Ga", 0.2452, 0.0131, 0.0049], ["Al", 0.9696, 0.7736, 0.0012], ["Ga", 0.2708, 0.4769, 0.996], ["Al", 0.4683, 0.2663, 0.971], ["Ga", 0.7762, 0.9828, 0.0072], ["Al", 0.5318, 0.7345, 0.9963], ["Ga", 0.7441, 0.5244, 0.0118], ["La", 0.7622, 0.592, 0.6961], ["Sc", 0.1249, 0.8037, 0.7307], ["La", 0.2966, 0.4058, 0.8917], ["O", 0.2832, 0.2642, 0.4806], ["La", 0.5623, 0.8063, 0.7568], ["O", 0.655, 0.9215, 0.5059], ["O", 0.9702, 0.6192, 0.5491], ["O", 0.9647, 0.6824, 0.7193], ["O", 0.6621, 0.4308, 0.6676], ["O", 0.2501, 0.1486, 0.7979], ["O", 0.864, 0.8677, 0.9797], ["O", 0.5266, 0.9794, 0.6187], ["Sc", 0.6251, 0.111, 0.7466], ["La", 0.5815, 0.5197, 0.9268], ["La", 0.1028, 0.7565, 0.5222], ["La", 0.1576, 0.9071, 0.8332], ["Sc", 0.9887, 0.5089, 0.9445], ["O", 0.7274, 0.7695, 0.6503], ["O", 0.2444, 0.6071, 0.535], ["O", 0.5975, 0.305, 0.9395], ["Sc", 0.371, 0.6496, 0.6724], ["O", 0.9962, 0.2558, 0.8039], ["Sc", 0.7772, 0.5739, 0.8415], ["O", 0.4434, 0.1443, 0.7429], ["La", 0.84, 0.7649, 0.9107], ["O", 0.8183, 0.1303, 0.7455], ["O", 0.9571, 0.0305, 0.8276], ["O", 0.7574, 0.7652, 0.7469], ["La", 0.4952, 0.768, 0.8707], ["O", 0.8687, 0.2426, 0.6004], ["O", 0.4389, 0.4486, 0.7681], ["O", 0.3538, 0.9656, 0.8707], ["Sc", 0.9731, 0.0809, 0.7686], ["O", 0.7911, 0.4302, 0.5583], ["La", 0.8192, 0.6973, 0.5902], ["La", 0.6042, 0.4146, 0.5982], ["O", 0.4696, 0.3252, 0.8552], ["O", 0.1253, 0.1145, 0.454], ["O", 0.4458, 0.034, 0.4932], ["O", 0.9229, 0.5499, 0.8044], ["O", 0.3895, 0.3987, 0.9663], ["O", 0.8596, 0.0477, 0.6516], ["O", 0.636, 0.2605, 0.7899], ["La", 0.8346, 0.3602, 0.7791], ["O", 0.0774, 0.8696, 0.6753], ["O", 0.2115, 0.2274, 0.8878], ["O", 0.8842, 0.408, 0.715], ["O", 0.3816, 0.482, 0.6587], ["O", 0.8676, 0.0955, 0.5333], ["La", 0.2924, 0.324, 0.6096], ["O", 0.9962, 0.3102, 0.9506], ["O", 0.108, 0.1573, 0.7352], ["O", 0.5841, 0.0998, 0.8722], ["O", 0.0889, 0.0795, 0.5965], ["La", 0.1981, 0.4421, 0.4965], ["Sc", 0.4159, 0.5895, 0.5351], ["O", 0.9761, 0.9032, 0.7551], ["O", 0.15, 0.739, 0.8772], ["O", 0.3155, 0.0594, 0.6736], ["O", 0.4353, 0.4908, 0.483], ["O", 0.8029, 0.198, 0.8907], ["O", 0.4841, 0.7843, 0.9488], ["O", 0.342, 0.1487, 0.56], ["O", 0.4239, 0.431, 0.5657], ["O", 0.619, 0.2493, 0.5577], ["Sc", 0.1506, 0.2814, 0.7772], ["O", 0.1868, 0.4918, 0.8386], ["O", 0.6317, 0.1924, 0.6922], ["O", 0.1209, 0.4044, 0.6401], ["O", 0.1386, 0.6428, 0.4486], ["Sc", 0.5585, 0.8374, 0.6546], ["Sc", 0.8423, 0.9304, 0.5127], ["Sc", 0.9131, 0.7325, 0.7781], ["Sc", 0.6207, 0.7428, 0.5053], ["O", 0.6312, 0.6259, 0.4551], ["O", 0.9367, 0.5616, 0.8901], ["La", 0.2904, 0.5821, 0.7812], ["Sc", 0.7828, 0.2513, 0.5404], ["Sc", 0.5617, 0.4141, 0.8086], ["O", 0.0146, 0.6905, 0.959], ["O", 0.0001, 0.4726, 0.4754], ["O", 0.2354, 0.6657, 0.713], ["O", 0.4528, 0.7574, 0.5187], ["La", 0.0149, 0.1837, 0.8746], ["O", 0.1812, 0.5187, 0.9489], ["O", 0.4105, 0.1543, 0.9406], ["O", 0.6319, 0.1461, 0.4632], ["O", 0.6875, 0.4271, 0.8623], ["O", 0.6958, 0.0738, 0.9694], ["O", 0.8042, 0.7506, 0.4849], ["O", 0.2891, 0.9309, 0.958], ["La", 0.8171, 0.24, 0.6727], ["O", 0.6741, 0.6551, 0.886], ["O", 0.8163, 0.4736, 0.9628], ["La", 0.8168, 0.523, 0.4975], ["Sc", 0.2734, 0.0739, 0.735], ["O", 0.8922, 0.5665, 0.6386], ["La", 0.0705, 0.512, 0.6965], ["O", 0.3874, 0.7829, 0.6335], ["La", 0.7915, 0.256, 0.9624], ["O", 0.4626, 0.2579, 0.6407], ["O", 0.1775, 0.4305, 0.7487], ["La", 0.4326, 0.1249, 0.8238], ["O", 0.9968, 0.9213, 0.4815], ["La", 0.2084, 0.9399, 0.6305], ["La", 0.4922, 0.3628, 0.7029], ["O", 0.5265, 0.6929, 0.6974], ["La", 0.4709, 0.2403, 0.5087], ["O", 0.1067, 0.0083, 0.8916], ["La", 0.9863, 0.4281, 0.5897], ["O", 0.4085, 0.5996, 0.8979], ["O", 0.6912, 0.5232, 0.788], ["O", 0.2185, 0.9019, 0.5535], ["O", 0.8583, 0.756, 0.839], ["O", 0.1583, 0.126, 0.9744], ["La", 0.8679, 0.8877, 0.6919], ["O", 0.7838, 0.3244, 0.4828], ["O", 0.6839, 0.8912, 0.8939], ["Sc", 0.9188, 0.064, 0.5941], ["O", 0.6422, 0.6314, 0.5515], ["Sc", 0.0572, 0.6086, 0.8436], ["Sc", 0.2547, 0.0707, 0.917], ["Sc", 0.4915, 0.0941, 0.6634], ["La", 0.163, 0.1202, 0.5297], ["La", 0.5374, 0.9938, 0.9357], ["O", 0.2422, 0.9155, 0.7575], ["O", 0.4433, 0.7155, 0.8072], ["O", 0.5782, 0.9521, 0.7023], ["La", 0.236, 0.7337, 0.9378], ["O", 0.1015, 0.7207, 0.7935], ["O", 0.6376, 0.6267, 0.9856], ["O", 0.899, 0.8796, 0.5672], ["Sc", 0.6345, 0.2644, 0.8799], ["La", 0.7506, 0.0068, 0.8429], ["O", 0.6016, 0.9883, 0.7937], ["O", 0.1395, 0.3295, 0.5512], ["La", 0.4262, 0.9406, 0.5547]]}, "structure_after_r2scan": {"lattice_angstrom": [[11.347, 0.0, 0.0], [0.0, 11.347, 0.0], [0.0, 0.0, 32.707]], "sites_fractional": [["Al", 0.0225, 0.0086, 0.4363], ["Ga", 0.2377, 0.2056, 0.4283], ["Al", 0.027, 0.5317, 0.4253], ["Ga", 0.2251, 0.7265, 0.413], ["Al", 0.5688, 0.0001, 0.4676], ["Ga", 0.731, 0.2387, 0.4382], ["Al", 0.5137, 0.5256, 0.4382], ["Ga", 0.7465, 0.7307, 0.4295], ["As", 0.1328, 0.3721, 0.3901], ["As", 0.3905, 0.1051, 0.3925], ["As", 0.122, 0.8861, 0.3848], ["As", 0.3871, 0.623, 0.3869], ["As", 0.6164, 0.3751, 0.3938], ["As", 0.8742, 0.1247, 0.3958], ["As", 0.6231, 0.8824, 0.3992], ["As", 0.8737, 0.6205, 0.3854], ["Al", 0.9975, 0.2492, 0.3489], ["Ga", 0.2605, 0.0095, 0.3454], ["Al", 0.998, 0.7516, 0.3448], ["Ga", 0.2517, 0.4952, 0.3457], ["Al", 0.4932, 0.246, 0.3491], ["Ga", 0.7498, 0.0014, 0.3506], ["Al", 0.5079, 0.7612, 0.3481], ["Ga", 0.7416, 0.4903, 0.3466], ["As", 0.1246, 0.125, 0.3036], ["As", 0.3754, 0.375, 0.3036], ["As", 0.1246, 0.625, 0.3036], ["As", 0.3754, 0.875, 0.3036], ["As", 0.6246, 0.125, 0.3036], ["As", 0.8754, 0.375, 0.3036], ["As", 0.6246, 0.625, 0.3036], ["As", 0.8754, 0.875, 0.3036], ["Al", 0.0, 0.0, 0.2602], ["Ga", 0.25, 0.25, 0.2602], ["Al", 0.0, 0.5, 0.2602], ["Ga", 0.25, 0.75, 0.2602], ["Al", 0.5, 0.0, 0.2602], ["Ga", 0.75, 0.25, 0.2602], ["Al", 0.5, 0.5, 0.2602], ["Ga", 0.75, 0.75, 0.2602], ["As", 0.1246, 0.375, 0.2168], ["As", 0.3754, 0.125, 0.2168], ["As", 0.1246, 0.875, 0.2168], ["As", 0.3754, 0.625, 0.2168], ["As", 0.6246, 0.375, 0.2168], ["As", 0.8754, 0.125, 0.2168], ["As", 0.6246, 0.875, 0.2168], ["As", 0.8754, 0.625, 0.2168], ["Al", 0.0, 0.25, 0.1735], ["Ga", 0.25, 0.0, 0.1735], ["Al", 0.0, 0.75, 0.1735], ["Ga", 0.25, 0.5, 0.1735], ["Al", 0.5, 0.25, 0.1735], ["Ga", 0.75, 0.0, 0.1735], ["Al", 0.5, 0.75, 0.1735], ["Ga", 0.75, 0.5, 0.1735], ["As", 0.1246, 0.125, 0.1301], ["As", 0.3754, 0.375, 0.1301], ["As", 0.1246, 0.625, 0.1301], ["As", 0.3754, 0.875, 0.1301], ["As", 0.6246, 0.125, 0.1301], ["As", 0.8754, 0.375, 0.1301], ["As", 0.6246, 0.625, 0.1301], ["As", 0.8754, 0.875, 0.1301], ["Al", 0.0018, 0.9982, 0.0868], ["Ga", 0.2593, 0.2432, 0.086], ["Al", 0.0048, 0.4957, 0.0877], ["Ga", 0.25, 0.7465, 0.0851], ["Al", 0.4963, 0.006, 0.0857], ["Ga", 0.7504, 0.2512, 0.0849], ["Al", 0.4998, 0.4967, 0.085], ["Ga", 0.7461, 0.7528, 0.0901], ["As", 0.1262, 0.363, 0.044], ["As", 0.3867, 0.1317, 0.0373], ["As", 0.1164, 0.8679, 0.0423], ["As", 0.3723, 0.6185, 0.0381], ["As", 0.617, 0.3679, 0.04], ["As", 0.8892, 0.1253, 0.0403], ["As", 0.6191, 0.8726, 0.0463], ["As", 0.883, 0.6353, 0.051], ["Al", 0.0517, 0.2235, 0.9928], ["Ga", 0.2375, 0.0062, 0.0044], ["Al", 0.9593, 0.7712, 0.0002], ["Ga", 0.2549, 0.4646, 0.9974], ["Al", 0.4505, 0.2467, 0.9693], ["Ga", 0.7613, 0.9777, 0.0048], ["Al", 0.5246, 0.7339, 0.9995], ["Ga", 0.7417, 0.5272, 0.0136], ["La", 0.7492, 0.5623, 0.6954], ["Sc", 0.0914, 0.7656, 0.7279], ["La", 0.2832, 0.3766, 0.8909], ["O", 0.2792, 0.2608, 0.4796], ["La", 0.5445, 0.7598, 0.7576], ["O", 0.6503, 0.9145, 0.5038], ["O", 0.9617, 0.6017, 0.5489], ["O", 0.9449, 0.6406, 0.7225], ["O", 0.6512, 0.3951, 0.6632], ["O", 0.2311, 0.0997, 0.801], ["O", 0.8484, 0.859, 0.9787], ["O", 0.493, 0.9496, 0.6208], ["Sc", 0.6056, 0.0718, 0.7433], ["La", 0.5336, 0.5122, 0.9428], ["La", 0.0824, 0.7496, 0.5187], ["La", 0.1392, 0.8766, 0.8312], ["Sc", 0.9804, 0.4937, 0.9459], ["O", 0.7029, 0.7386, 0.6503], ["O", 0.2255, 0.6015, 0.5285], ["O", 0.5766, 0.3014, 0.9393], ["Sc", 0.3482, 0.6132, 0.6693], ["O", 0.9741, 0.2162, 0.8042], ["Sc", 0.7428, 0.5483, 0.8389], ["O", 0.4204, 0.09, 0.7424], ["La", 0.7915, 0.7117, 0.92], ["O", 0.7953, 0.0742, 0.7408], ["O", 0.9315, 0.9938, 0.8284], ["O", 0.7391, 0.7359, 0.7441], ["La", 0.4685, 0.7313, 0.8713], ["O", 0.8615, 0.228, 0.6013], ["O", 0.4145, 0.4237, 0.7633], ["O", 0.351, 0.9437, 0.8729], ["Sc", 0.9488, 0.0445, 0.769], ["O", 0.7828, 0.4179, 0.5596], ["La", 0.8276, 0.6952, 0.5943], ["La", 0.5968, 0.4358, 0.596], ["O", 0.459, 0.3001, 0.8508], ["O", 0.1208, 0.114, 0.4521], ["O", 0.4378, 0.025, 0.4931], ["O", 0.8949, 0.5219, 0.8066], ["O", 0.3691, 0.3785, 0.9687], ["O", 0.8332, 0.0216, 0.6467], ["O", 0.6117, 0.2467, 0.7713], ["La", 0.8179, 0.3326, 0.7815], ["O", 0.039, 0.8313, 0.673], ["O", 0.181, 0.2089, 0.8876], ["O", 0.8604, 0.3745, 0.7149], ["O", 0.401, 0.4577, 0.649], ["O", 0.8521, 0.0867, 0.5339], ["La", 0.2867, 0.3133, 0.6079], ["O", 0.9814, 0.3038, 0.9545], ["O", 0.0882, 0.1156, 0.7374], ["O", 0.5874, 0.079, 0.8693], ["O", 0.0805, 0.0598, 0.5967], ["La", 0.176, 0.4283, 0.4953], ["Sc", 0.3935, 0.5801, 0.5304], ["O", 0.9512, 0.8683, 0.7552], ["O", 0.1414, 0.7126, 0.8759], ["O", 0.2878, 0.9802, 0.6794], ["O", 0.4273, 0.4854, 0.4793], ["O", 0.792, 0.198, 0.8994], ["O", 0.4685, 0.7631, 0.9513], ["O", 0.3324, 0.1411, 0.5586], ["O", 0.4145, 0.4252, 0.5606], ["O", 0.6041, 0.253, 0.5631], ["Sc", 0.133, 0.2362, 0.7795], ["O", 0.1705, 0.4654, 0.8406], ["O", 0.5996, 0.1529, 0.688], ["O", 0.1231, 0.4031, 0.6387], ["O", 0.1265, 0.6394, 0.445], ["Sc", 0.5328, 0.8028, 0.6545], ["Sc", 0.8368, 0.9257, 0.5103], ["Sc", 0.8867, 0.7, 0.7789], ["Sc", 0.6222, 0.7362, 0.5065], ["O", 0.6285, 0.6204, 0.4552], ["O", 0.9221, 0.549, 0.8924], ["La", 0.2655, 0.5507, 0.7799], ["Sc", 0.767, 0.243, 0.5437], ["Sc", 0.5429, 0.3849, 0.8019], ["O", 0.0018, 0.6805, 0.9599], ["O", 0.9855, 0.4654, 0.4703], ["O", 0.209, 0.6257, 0.7113], ["O", 0.4561, 0.7425, 0.5221], ["La", 0.9873, 0.1502, 0.876], ["O", 0.1659, 0.5047, 0.9511], ["O", 0.3946, 0.1449, 0.9349], ["O", 0.6219, 0.1419, 0.4627], ["O", 0.697, 0.3695, 0.8433], ["O", 0.6714, 0.0665, 0.9695], ["O", 0.8053, 0.7461, 0.4832], ["O", 0.2829, 0.9228, 0.9583], ["La", 0.7831, 0.2156, 0.6696], ["O", 0.6365, 0.597, 0.8893], ["O", 0.8063, 0.4782, 0.9639], ["La", 0.8097, 0.5167, 0.4993], ["Sc", 0.2494, 0.025, 0.7377], ["O", 0.8813, 0.5443, 0.6398], ["La", 0.0497, 0.4723, 0.6988], ["O", 0.3646, 0.7417, 0.6302], ["La", 0.7735, 0.2548, 0.965], ["O", 0.3828, 0.2086, 0.6561], ["O", 0.1531, 0.3876, 0.7518], ["La", 0.4238, 0.089, 0.8229], ["O", 0.9902, 0.9235, 0.4789], ["La", 0.1785, 0.9019, 0.6296], ["La", 0.4779, 0.328, 0.7012], ["O", 0.4963, 0.6653, 0.6969], ["La", 0.4622, 0.2369, 0.5105], ["O", 0.0945, 0.9819, 0.8918], ["La", 0.9757, 0.4123, 0.5911], ["O", 0.3765, 0.5776, 0.9046], ["O", 0.65, 0.5261, 0.7869], ["O", 0.207, 0.8891, 0.5498], ["O", 0.7996, 0.7308, 0.8371], ["O", 0.1459, 0.1165, 0.9749], ["La", 0.8276, 0.8765, 0.6944], ["O", 0.7689, 0.3169, 0.4855], ["O", 0.6535, 0.8488, 0.897], ["Sc", 0.9093, 0.0502, 0.5931], ["O", 0.6666, 0.6318, 0.5523], ["Sc", 0.04, 0.5805, 0.8454], ["Sc", 0.2381, 0.0528, 0.9156], ["Sc", 0.4518, 0.051, 0.6697], ["La", 0.1537, 0.1071, 0.5296], ["La", 0.5174, 0.9744, 0.9331], ["O", 0.2093, 0.8693, 0.7597], ["O", 0.4114, 0.6858, 0.8083], ["O", 0.5668, 0.9135, 0.7028], ["La", 0.214, 0.7188, 0.9383], ["O", 0.0698, 0.6895, 0.7958], ["O", 0.6434, 0.6395, 0.9867], ["O", 0.9055, 0.867, 0.5626], ["Sc", 0.6242, 0.2466, 0.8801], ["La", 0.7326, 0.9416, 0.8408], ["O", 0.5817, 0.951, 0.7929], ["O", 0.1226, 0.3141, 0.5496], ["La", 0.4118, 0.9279, 0.5546]]}, "definitions": "The barrier for holes is the channel's valence edge less the insulator's, and that for electrons is the insulator's conduction edge less the channel's. By our own rule, the glass's valence edge passes over one filled level for every 20 anions, which in oxides usually puts it 0.2 to 0.7 eV under the highest, and with nitrogen can put it further. Its conduction edge passes over up to as many empty levels that are spread over fewer than ten atoms.", "run_times": ["r²SCAN and HSE06 on the channel's crystal in our DFT code (8 atoms): 41 s on 16 vCPUs (AMD EPYC).", "melt, quench and vibrations of the glass with PET-MAD, 6 runs (100 atoms): 939 to 1,345 s each on 4 vCPUs (Intel Xeon).", "r²SCAN relaxation of the glass in our DFT code, 6 runs (100 atoms): 107 to 653 s each on 16 vCPUs (AMD EPYC, Intel Xeon).", "levels of the glass in our DFT code, once with HSE06 and twice with dielectric-dependent PBE0, 6 runs (100 atoms): 253 to 316 s each on 16 vCPUs (AMD EPYC).", "melt and quench of the insulator on the channel with PET-MAD, 10 runs (225 atoms): 417 to 1,212 s each on 16 vCPUs (AMD EPYC, Intel Xeon).", "r²SCAN relaxation of the stack in our DFT code, 10 runs (225 atoms): 354 to 557 s each on 16 vCPUs (AMD EPYC, Intel Xeon)."]}